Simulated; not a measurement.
{"formula": "Mg4SnSe6", "space_group": "Cc", "property": "point defect", "of": {"defect": "interstitial H"}, "method": {"name": "HSE06 supercell at one k-point, with the atoms held where r²SCAN+rVV10 left them after a search in PBEsol, and corrected for its size", "program": "VASP 6.6.1, with our DFT code for the band gap and the permittivities, and pydefect 0.10.1 for the correction", "known_error": "Hydrogen's levels were 0.09 eV from measured ones on average in eight semiconductors."}, "notes": ["Charges from +1 to −1 were calculated, in a supercell of 66 atoms whose images lie 12.8 Å apart. There, at one mean-value k-point, away from Γ, VASP relaxed eleven defect structures with PBEsol, and then, with r²SCAN+rVV10, the best at each charge that the defect held. A relaxation stops, often at its first step in the second functional, once it is predicted to gain under 4 meV more in the first or 8 meV in the second, and that gain is counted. One that runs out of steps may have up to 50 meV left. The size correction (after Kumagai and Oba) uses a static permittivity of 9.3 to 11.1 by axis.", "Only its likeliest places were calculated, so a lower one may have been missed. Only the nearest neighbours are listed, so longer bonds may be left out.", "The remaining notes are on the crystal's structure and ground state.", "The gap in r²SCAN+rVV10 is typically 20 to 30% too narrow, by our tests."], "caution": "Some of these results are doubtful; see the notes after them.", "structure": {"cell": {"a": 12.886, "b": 7.339, "c": 13.01, "beta": 108.16}, "sites": [["Mg", "4a", 0, 0.1007, 0], ["Mg", "4a", 0.1253, 0.1031, 0.7897], ["Mg", "4a", 0.152, 0.3814, 0.4848], ["Mg", "4a", 0.3499, 0.1494, 0.1223], ["Sn", "4a", 0.4153, 0.2772, 0.7435], ["Se", "4a", 0.0331, 0.2228, 0.5891], ["Se", "4a", 0.1172, 0.2661, 0.2883], ["Se", "4a", 0.1707, 0.266, 0.9825], ["Se", "4a", 0.3288, 0.0164, 0.8035], ["Se", "4a", 0.345, 0.2156, 0.5418], ["Se", "4a", 0.3928, 0.4018, 0.2919]], "relaxed_in": "r²SCAN+rVV10", "starting_structure": "a calculated one from the Alexandria database"}, "values": {"host_band_gap_eV": 2.68, "stable_charges": [1, -1], "transition_levels": [{"charges": "+1/-1", "above_valence_band_eV": 1.87, "below_conduction_band_eV": 0.81}]}, "ground_state": {"method": "r²SCAN+rVV10", "program": "our DFT code", "energy_above_hull_meV_per_atom": 100, "magnetic_order": "none"}, "notes_on_the_results": {"notes": ["VASP then ran HSE06 on four of the defect's structures and on the perfect cell, with the atoms held. Those are the states that were stable in r²SCAN or might become so, and the hybrid hasn't tested any other charge. The valence-band top is the perfect cell's highest level, moved by r²SCAN's step from its k-point to the true top, and the gap of 2.7 eV is HSE06's by our DFT code. These values leave out spin–orbit coupling, which narrows the ground state's gap by 0.07 eV.", "As the Fermi level rises through the gap, the defect's charge goes from +1 to −1. (+1/−1) lies 1.87 eV above the valence-band top and 0.81 eV below the conduction-band bottom. It takes more than one electron at once (negative U), and there the charge 0 lies 0.46 eV higher.", "Counting from the valence-band top, the study from r²SCAN+rVV10's energies, in the same gap, has (+1/−1) at 1.79 eV.", "At a charge of +1, it has 1 Se at 1.49 Å. At a charge of −1, it has 1 Sn at 1.81 Å and 1 Mg at 1.99 Å.", "HSE06 often makes so wide a gap too narrow, by a few tenths of an eV or, in the widest, by over 2 eV, so levels may lie further from one edge or both than is given, and one just inside the true gap may be missed."]}, "run_times": {"this_property": ["Our DFT code, r²SCAN single point (22 atoms, 18 k-points): 14 s on 4 vCPUs (AMD EPYC).", "Our DFT code, r²SCAN single point (22 atoms, 64 k-points): 22 s on 16 vCPUs (Intel Xeon).", "Our DFT code, r²SCAN single point with band energies, 4 runs (22 atoms): from 17 s (32 k-points, bands at 4 k-points) to 44 s (18 k-points, bands at 61 k-points) on 16 vCPUs (Intel Xeon), summing to 1.9 min.", "Our DFT code, HSE06 single point with band energies (22 atoms, 18 k-points, bands at 1 k-point): 2.5 min on 32 vCPUs (Intel Xeon).", "Our DFT code, r²SCAN DFPT Γ-point phonons, permittivity and Born charges with their ground state (22 atoms, 30 k-points, further k-points of its own for the field's response): 5.4 min on 16 vCPUs (Intel Xeon).", "pydefect, finite-size charge corrections, 17 runs: 2 to 3 s each on 4 vCPUs (Intel Xeon), summing to 42 s.", "Its runs, timed or not, include those on the perfect crystal, and the semilocal search for the defect's structures."]}}